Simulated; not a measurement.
{"formula": "W0.75Fe0.25", "space_group": "Im-3m", "property": "random alloy", "of": {"alloy": "W1-xFex", "x": 0.25}, "method": {"name": "r²SCAN on a special quasirandom cell of 60 atoms, at 0 K and without the entropy of mixing", "program": "The DFT code, and icet 4.0 for the arrangement", "known_error": "In our tests on six alloys of two metals, the mixing energy missed the measured or fitted one by 17 meV per atom on average, and by 48 in Cu–Au; but only one of those (Fe–V) had Cr, Fe or Co, and in other tests the formation energies of several compounds of these metals were 100 to 200 meV per atom off."}, "notes": ["The cell's spins were started in the ferromagnetic order that was found for Fe. No other start was tried, so a lower state may exist, and a real alloy's spins may be disordered. The mixing energy is taken from each end member's own lowest state, which for W has no moments.", "In our tests on metals, r²SCAN made strong magnets' moments 14% too large on average, and gave moments to many that have no magnetic order, which can also shift a mixing energy.", "The distances are means over each shared site's 8 nearest atoms.", "Our list of phases has no other structure of this formula, so none was compared.", "r²SCAN puts the magnetic metals Cr, Fe and Co too low in energy beside many of their compounds, so one that has been made can seem unstable, most of all where that element is among its competing phases. In our tests, the formation energies of CoSb, Co₂P, Zr₂Co, HfCo₂, FeGe, FeSi and Cr₃Si lay about 0.1 to 0.2 eV per atom above measured ones, but those of Pt's alloys with Cr or Fe (CrPt₃, FePt, FePt₃ and Fe₃Pt) lay about as far below."], "structure": {"cell": {"a": 3.107}, "sites": [[{"W": 0.75, "Fe": 0.25}, "2a", 0, 0, 0]], "relaxed_in": "r²SCAN", "starting_structure": "one between the relaxed W and Fe, both begun in the structure of W, which is a measured one from the Crystallography Open Database"}, "values": {"mixing_energy_meV_per_atom": 152.8, "interaction_parameter_eV_per_shared_site": 0.815, "formation_energy_eV_per_atom": 0.153, "net_spin_moment_μB_per_atom": 0.61, "mean_sizes_of_spin_moments_in_atomic_spheres_μB": {"Fe": 2.67}, "density_g_per_cm3": 16.81, "volume_Å3_per_atom": 15.0, "volume_above_vegards_law_percent": 1.4, "mean_nearest_neighbour_distances_Å": {"W–W": 2.7, "W–Fe": 2.68, "Fe–Fe": 2.64}}, "ground_state": {"method": "r²SCAN", "program": "dft", "energy_above_hull_meV_per_atom": 153}, "notes_on_the_results": {"notes": ["The mixing energy takes the end members on their usual meshes, and would be 151.5 meV per atom with them on the cell's own k-points. In our tests on small cells of metals, the k-points left errors of up to 4 meV per atom in the mixing energy.", "The structure is the supercell's average, in W's symmetry, and the atoms lie up to 0.09 Å from its sites. A learned potential took the relaxation's first steps, and DFT finished it.", "The formation energy is relative to ferromagnetic bcc Fe and bcc W."]}, "run_times": {"this_property": ["r²SCAN single point, 20 runs: from 1 s (1 atom, 9×9×9 k-mesh, spin-polarised) to 64 s (1 atom, 7,500 k-points, spin-polarised) on 4 vCPUs, summing to 2.8 min.", "r²SCAN single point (60 atoms, 5×5×5 k-mesh, spin-polarised): 21 min on 32 vCPUs (AMD EPYC).", "r²SCAN relaxation, 6 runs (1 atom): from 4 s (18×18×18 k-mesh, 4 steps) to 25 s (16,384 k-points, spin-polarised, 4 steps) on 4 vCPUs, summing to 81 s.", "r²SCAN relaxation, 6 runs (spin-polarised): from 33 s (2 atoms, 3,872 k-points, 14 steps) to 3.1 h (60 atoms, 60 k-points, 7 steps) on 16 vCPUs, summing to 3.2 h.", "r²SCAN single point with band energies, 2 runs (1 atom): 2 s (14×14×14 k-mesh, bands at 413 k-points) and 13 s (16,384 k-points, bands at 514 k-points, spin-polarised) on 4 vCPUs.", "r²SCAN single point with density of states (1 atom, 21×21×21 k-mesh): 2 s on 4 vCPUs (Intel Xeon 6975P-C).", "r²SCAN+SOC single point with density of states (1 atom, 21×21×21 k-mesh): 7 s on 4 vCPUs (AMD EPYC 9R45).", "The learned potential PET-OMat, first guess at the structure, which DFT may not use (1 atom): 9 s on 4 vCPUs (AMD EPYC).", "The learned potential PET-OMat, relaxations of the shaken end members, with the choice of their supercell (60 atoms): 32 s on 4 vCPUs (AMD EPYC).", "icet and the learned potential PET-OMat, search for a special quasirandom structure, and its relaxation to start DFT from (60 atoms): 22 s on 4 vCPUs (AMD EPYC).", "Together these used 63 vCPU-hours.", "Of these, the runs added for a random alloy's supercell used 63 vCPU-hours.", "Its runs, timed or not, include those on its pure end members."]}}